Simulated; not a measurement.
{"formula": "Hf(BH4)4", "space_group": "P-43m", "property": "phonon spectrum", "method": {"name": "harmonic phonons by finite displacements in r²SCAN+rVV10", "program": "Our DFT code for the forces and phonopy 4.13 for the interpolation, with our own scripts for the force constants and sums", "known_error": "In our tests of r²SCAN, 11 of 136 crystals with a measured structure had an imaginary mode, and in 7 crystals whose lowest mode was at 20i to 73i cm⁻¹, VASP's lay within 9 cm⁻¹ of it."}, "notes": ["The force constants are from frozen waves at 5 distinct wavevectors, on a superlattice that is at least 16 Å across.", "The LO–TO splitting is from Born charges and ε∞ found by perturbation theory in our DFT code with r²SCAN.", "The zone's boundary is listed only where a wave doubles the cell.", "The low modes, which move whole molecules or free atoms against one another, weren't tested against measurement.", "The dispersion's lines are in the reciprocal axes of the conventional cell, and run from Γ up to the wave that doubles the primitive cell. A point with * is interpolated, which is least sure for the lowest branches, and can make a real mode imaginary. At ζ = 0 the longitudinal modes have their shift for that direction.", "A negative frequency is an imaginary one.", "The values leave out spin–orbit coupling.", "The remaining notes are on the crystal's structure and ground state.", "In a crystal of molecules, the gap in r²SCAN+rVV10 was typically 35 to 45% narrower than by G₀W₀ in our tests."], "caution": "Some of these results are doubtful; see the notes after them.", "structure": {"cell": {"a": 5.74}, "sites": [["Hf", "1a", 0, 0, 0], ["B", "4e", 0.2293, 0.2293, 0.2293], ["H", "4e", 0.3485, 0.3485, 0.3485], ["H", "12i", 0.2606, 0.2606, 0.0171]], "relaxed_in": "r²SCAN+rVV10", "starting_structure": "a calculated one from the Materials Project"}, "values": {"has_imaginary_modes": true, "most_imaginary_frequency_cm-1": -208, "most_imaginary_at": "R", "highest_frequency_cm-1": 2693, "optical_frequencies_at_gamma_cm-1": [-31, -31, -31, 61, 220, 220, 220, 239, 239, 296, 296, 296, 501, 501, 501, 507, 507, 507, 580, 595, 595, 595, 627, 627, 1085, 1085, 1085, 1092, 1092, 1127, 1127, 1127, 1210, 1210, 1210, 1246, 1246, 1246, 1284, 1309, 1309, 1309, 1314, 1314, 2263, 2263, 2263, 2265, 2265, 2265, 2289, 2295, 2295, 2308, 2308, 2308, 2682, 2682, 2682, 2690], "frequencies_at_zone_boundary_cm-1": {"R": [-208, 44, 44, 44, 48, 48, 48, 226, 226, 226, 226, 226, 306, 306, 306, 506, 506, 506, 511, 511, 511, 577, 605, 605, 605, 616, 616, 1086, 1086, 1089, 1089, 1089, 1124, 1124, 1124, 1213, 1213, 1213, 1248, 1248, 1248, 1285, 1305, 1305, 1315, 1315, 1315, 2263, 2263, 2263, 2264, 2264, 2264, 2288, 2288, 2291, 2316, 2316, 2316, 2682, 2682, 2682, 2693], "M": [-167, 38, 41, 41, 79, 79, 94, 210, 214, 214, 222, 231, 286, 312, 312, 504, 508, 508, 512, 518, 518, 571, 600, 600, 606, 609, 620, 1087, 1087, 1088, 1090, 1090, 1123, 1124, 1124, 1212, 1212, 1218, 1247, 1252, 1252, 1282, 1307, 1308, 1310, 1310, 1313, 2261, 2264, 2264, 2265, 2265, 2265, 2289, 2290, 2293, 2312, 2314, 2314, 2681, 2681, 2684, 2691], "X": [-111, 22, 22, 56, 70, 70, 83, 208, 208, 223, 227, 230, 291, 291, 318, 494, 494, 509, 509, 525, 533, 573, 598, 598, 603, 610, 622, 1086, 1086, 1088, 1089, 1092, 1123, 1123, 1127, 1207, 1207, 1229, 1247, 1247, 1252, 1282, 1307, 1310, 1310, 1310, 1314, 2262, 2262, 2263, 2263, 2266, 2270, 2289, 2294, 2294, 2310, 2310, 2312, 2682, 2682, 2684, 2691]}, "dispersion_cm-1": {"(ζ, 0, 0)": {"ζ = 0": [-31, -31, -31, 0, 0, 0, 61, 220, 220, 224, 239, 239, 296, 296, 296, 501, 501, 501, 507, 507, 529, 580, 595, 595, 595, 627, 627, 1085, 1085, 1085, 1092, 1092, 1127, 1127, 1127, 1211, 1211, 1228, 1246, 1246, 1246, 1284, 1309, 1309, 1309, 1314, 1314, 2263, 2263, 2265, 2265, 2265, 2270, 2289, 2295, 2295, 2308, 2308, 2310, 2682, 2682, 2684, 2690], "ζ = 1/4*": [-72, 13, 13, 39, 42, 42, 55, 215, 215, 224, 231, 236, 293, 293, 308, 497, 497, 508, 508, 512, 531, 577, 596, 596, 599, 620, 625, 1085, 1085, 1086, 1091, 1092, 1125, 1125, 1127, 1209, 1209, 1228, 1247, 1247, 1249, 1283, 1309, 1309, 1310, 1311, 1314, 2263, 2263, 2264, 2264, 2266, 2270, 2289, 2294, 2294, 2309, 2309, 2311, 2682, 2682, 2684, 2690], "ζ = 1/2": [-111, 22, 22, 56, 70, 70, 83, 208, 208, 223, 227, 230, 291, 291, 318, 494, 494, 509, 509, 525, 533, 573, 598, 598, 603, 610, 622, 1086, 1086, 1088, 1089, 1092, 1123, 1123, 1127, 1207, 1207, 1229, 1247, 1247, 1252, 1282, 1307, 1310, 1310, 1310, 1314, 2262, 2262, 2263, 2263, 2266, 2270, 2289, 2294, 2294, 2310, 2310, 2312, 2682, 2682, 2684, 2691]}, "(ζ, ζ, 0)": {"ζ = 0": [-31, -31, -31, 0, 0, 0, 61, 220, 220, 224, 239, 239, 296, 296, 296, 501, 501, 501, 507, 507, 529, 580, 595, 595, 595, 627, 627, 1085, 1085, 1085, 1092, 1092, 1127, 1127, 1127, 1211, 1211, 1228, 1246, 1246, 1246, 1284, 1309, 1309, 1309, 1314, 1314, 2263, 2263, 2265, 2265, 2265, 2270, 2289, 2295, 2295, 2308, 2308, 2310, 2682, 2682, 2684, 2690], "ζ = 1/4*": [-116, 22, 28, 45, 50, 63, 78, 212, 213, 222, 229, 232, 291, 304, 306, 500, 501, 508, 515, 515, 522, 575, 595, 598, 604, 619, 619, 1086, 1086, 1086, 1091, 1091, 1124, 1125, 1126, 1209, 1211, 1225, 1247, 1248, 1250, 1283, 1309, 1310, 1311, 1311, 1312, 2263, 2263, 2264, 2265, 2265, 2269, 2290, 2293, 2294, 2310, 2311, 2312, 2682, 2682, 2684, 2691], "ζ = 1/2": [-167, 38, 41, 41, 79, 79, 94, 210, 214, 214, 222, 231, 286, 312, 312, 504, 508, 508, 512, 518, 518, 571, 600, 600, 606, 609, 620, 1087, 1087, 1088, 1090, 1090, 1123, 1124, 1124, 1212, 1212, 1218, 1247, 1252, 1252, 1282, 1307, 1308, 1310, 1310, 1313, 2261, 2264, 2264, 2265, 2265, 2265, 2289, 2290, 2293, 2312, 2314, 2314, 2681, 2681, 2684, 2691]}, "(ζ, ζ, ζ)": {"ζ = 0": [-31, -31, -31, 0, 0, 0, 61, 220, 220, 224, 239, 239, 296, 296, 296, 501, 501, 501, 507, 507, 529, 580, 595, 595, 595, 627, 627, 1085, 1085, 1085, 1092, 1092, 1127, 1127, 1127, 1211, 1211, 1228, 1246, 1246, 1246, 1284, 1309, 1309, 1309, 1314, 1314, 2263, 2263, 2265, 2265, 2265, 2270, 2289, 2295, 2295, 2308, 2308, 2310, 2682, 2682, 2684, 2690], "ζ = 1/4": [-147, 25, 33, 33, 48, 83, 83, 211, 211, 222, 230, 230, 302, 302, 304, 504, 505, 505, 516, 516, 518, 574, 597, 597, 607, 617, 617, 1086, 1086, 1087, 1090, 1090, 1124, 1124, 1125, 1210, 1210, 1223, 1247, 1250, 1250, 1283, 1308, 1308, 1311, 1311, 1312, 2263, 2263, 2264, 2264, 2264, 2268, 2290, 2292, 2292, 2312, 2312, 2313, 2682, 2682, 2683, 2691], "ζ = 1/2": [-208, 44, 44, 44, 48, 48, 48, 226, 226, 226, 226, 226, 306, 306, 306, 506, 506, 506, 511, 511, 511, 577, 605, 605, 605, 616, 616, 1086, 1086, 1089, 1089, 1089, 1124, 1124, 1124, 1213, 1213, 1213, 1248, 1248, 1248, 1285, 1305, 1305, 1315, 1315, 1315, 2263, 2263, 2263, 2264, 2264, 2264, 2288, 2288, 2291, 2316, 2316, 2316, 2682, 2682, 2682, 2693]}}, "density_of_states": {"bin_width_cm-1": 200, "percent_of_modes": [9, 13, 14, 5, 0, 13, 19, 0, 0, 0, 0, 19, 0, 6], "percent_imaginary": 1.6}, "mean_frequency_cm-1": null, "zero_point_energy_meV_per_atom": null, "vibrational_entropy_J_per_K_mol_atoms": null, "isochoric_heat_capacity_J_per_K_mol_atoms": null}, "ground_state": {"method": "r²SCAN+rVV10", "program": "our DFT code", "energy_above_hull_meV_per_atom": 0, "magnetic_order": "none"}, "notes_on_the_results": {"notes": ["There are imaginary modes at 5 of the 5 wavevectors that were calculated. The lowest calculated mode is 208i cm⁻¹ at R. It has 100% of its kinetic energy on H. H moves furthest. So the crystal would distort at 0 K, unless zero-point motion prevents it. Heat can make such a structure stable, which harmonic phonons can't show.", "The optical frequencies at Γ are without the shift of the longitudinal modes, which takes none above the highest.", "The sums over the modes don't count as values, since they need every mode to be real. With every imaginary mode, which is 1.6% of all, taken as a real one of the same size, the sums over the zone give a mean frequency of 1132 cm⁻¹, a zero-point energy of 210.5 meV per atom, and at 298 K an entropy of 10.7 and a heat capacity of 9.1 J/(K·mol of atoms). The lowest gap in the spectrum runs from 94 to 208 cm⁻¹."]}, "run_times": {"this_property": ["Our DFT code, r²SCAN+rVV10 single point (21 atoms, 4×4×4 k-mesh): 13 s on 4 vCPUs (Intel Xeon).", "Our DFT code, r²SCAN+rVV10 single point, 46 runs: from 7 s (21 atoms, 4×4×4 k-mesh) to 39 s (84 atoms, 16 k-points) on 16 vCPUs, summing to 12 min.", "Our DFT code, r²SCAN DFPT permittivity and Born charges with their ground state (21 atoms, 54 k-points, further k-points of its own for the field's response): 6 s on 16 vCPUs (Intel Xeon).", "phonopy, phonon spectrum and thermal properties from given force constants (21 atoms): 3 s on 4 vCPUs (AMD EPYC).", "phonopy, phonon density of states from given force constants (21 atoms): 3 s on 4 vCPUs (AMD EPYC).", "phonopy, phonon dispersion from given force constants (21 atoms): 2 s on 4 vCPUs (AMD EPYC).", "Together these used 3.2 vCPU-hours."]}}